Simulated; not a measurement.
{"material": "amorphous SiO₂/largely crystalline HfO₂ with an oxide layer of 50% Al and 50% La", "family": "dipole layers between amorphous silica and largely crystalline hafnia", "design": {"dopant": "Al", "codopant": "La", "share": 50}, "added_cations_1e14_per_cm2": {"Al": 3.63, "La": 3.63}, "method": "Learned potentials made this structure. NEP89 quenched the two films, and PET-MAD relaxed them, and then, with every mass set to 25 u, melted the middle of the stack at 5000 K, held it at 3200 K for 4.5 ps, cooled it to 1400 K in 9 ps and then to 100 K, and relaxed it. r²SCAN at 500 eV (PAW, Γ point, dipole correction) then relaxed it for up to 12 steps, towards 0.12 eV/Å. Atoms tagged 0 stayed where the potentials put them, and those tagged 2 moved as one body. The undoped stacks' and crystalline oxides' values were calculated beforehand in the DFT code, with the same PAW files. A threshold shift is the vacuum step of a blank, which is the same stack with a layer of HfO₂, less this stack's.", "check_against_measurements": "This method missed its check: for six elements, differences between mean shifts were 0.32 V off, where 0.25 was allowed and predicting no change gives 0.44. That supports a large change's direction, and not its size. The other quantities are unchecked. Measured with Al alone, in other stacks: +40 mV for each 10¹⁴/cm² (Suarez-Segovia et al., IEEE Electron Device Letters), and +0.12 V for 0.56 nm of its oxide (Zheng et al., IEEE Transactions on Electron Devices, 2022).", "limits": "There is no silicon channel, gate metal or fixed charge, and the layer was put at the interface by hand. The potentials have no explicit long-range electrostatics. PET-MAD's energies favour large dipoles more than r²SCAN's do, so it probably exaggerates differences between layers. The slab's free faces can set its gap. The melt's height is fixed by an assumed volume for each oxide, which the added thickness mostly repeats.", "note": "This is one small glass. Its step scatters from glass to glass by 0.6 to 1.2 V, depending on the layer, so only the mean of many is a prediction. A state's shares are as the DFT code divides it among the atoms, and another division would give other shares.", "zero_of_the_shifts": "The blank only adds HfO₂ to HfO₂, which should shift nothing, yet its vacuum step lies 0.26 ± 0.05 V from that of the stack with no layer, for an unknown cause. So the zero of these shifts is unsure by about that much, and those from the blank were mostly more negative than the measured ones.", "threshold_shift_of_all_cells_V": {"mean": -0.405, "standard_error": 0.08, "cells": 128, "mean_from_the_stack_with_no_layer": -0.14}, "r2SCAN": {"vacuum_step_hafnia_less_silica_eV": -1.149, "slab_gap_eV": 4.173, "highest_filled_state_shares": {"Si": 0.0, "O": 0.96, "Hf": 0.04, "Al": 0.0, "La": 0.0}, "lowest_empty_state_shares": {"Si": 0.0, "O": 0.43, "Hf": 0.55, "Al": 0.0, "La": 0.02}, "threshold_shift_V": -0.872, "largest_force_left_eV_per_angstrom": 0.083, "dopants": {"Al": {"effective_coordination_number": 4.17, "oxygen_bond_angstrom": 1.791, "share_of_its_oxygens_on_Si": 0.13, "share_of_its_oxygens_on_Hf": 0.67}, "La": {"effective_coordination_number": 5.19, "oxygen_bond_angstrom": 2.442, "share_of_its_oxygens_on_Si": 0.53, "share_of_its_oxygens_on_Hf": 0.42}}, "Si_O_Si_bridges": 43, "oxygens_on_one_Si": 11, "O_O_bonds": 0}, "structure_from_the_learned_potentials": {"cell_angstrom": [10.5, 10.5, 29.0], "elements": "Si O O Si O O Si O O O O O O O O O O O Si Si O Si O O O O Si Si O O Si O O Si Si O Si O Si Si O O O O Si Si O O O O O O O Si Si O O O Si Si Si O O Si O O O Si O O O Si O Hf Hf O Hf O O O Hf O O Hf O O O O O O Hf Hf Hf O O O O Hf O Hf Hf O O Hf Hf O O Hf O Hf Hf O Hf O Hf O Hf O O O O O Hf O O Hf O O O Hf O O O O O O O O O O O Hf O Hf Al Al O O O O Al La O O La O La O O O O Al O La", "tags": "11011001011100100110111101100100010001010000011110010010001101101000101011122212211221222112121122221112122112222112111122112212112121122122111211111111111111111111", "positions_angstrom": [[6.565, 10.106, 13.975], [3.288, 6.881, 9.732], [6.627, 9.704, 5.431], [0.316, 2.123, 12.124], [9.042, 6.035, 11.472], [6.718, 4.893, 7.625], [4.509, 2.993, 8.338], [5.896, 2.89, 9.178], [7.6, 8.615, 7.723], [5.834, 6.875, 15.027], [6.699, 6.195, 12.48], [9.249, 9.208, 9.845], [5.556, 5.339, 5.288], [1.045, 4.351, 5.948], [4.164, 10.029, 9.982], [8.348, 3.036, 8.288], [1.243, 9.675, 5.562], [7.22, 4.806, 10.211], [1.922, 7.44, 13.684], [0.204, 8.68, 6.338], [2.634, 7.651, 12.201], [1.205, 10.302, 13.911], [8.14, 10.187, 14.318], [1.472, 9.05, 10.254], [4.457, 6.346, 7.407], [9.655, 2.195, 11.01], [2.116, 7.582, 10.647], [7.862, 9.688, 6.508], [9.864, 2.401, 6.251], [0.309, 3.187, 13.343], [4.021, 10.445, 8.448], [7.293, 3.114, 5.84], [2.915, 6.08, 5.315], [0.312, 2.585, 9.746], [3.371, 5.82, 8.47], [4.822, 3.277, 6.758], [7.117, 3.914, 8.869], [0.362, 0.849, 9.275], [1.555, 5.878, 6.204], [7.448, 6.177, 11.034], [3.652, 4.265, 8.888], [3.831, 10.454, 5.327], [1.917, 5.953, 7.785], [3.85, 1.557, 8.537], [6.113, 4.17, 6.286], [6.733, 7.261, 13.744], [7.206, 7.507, 10.15], [0.956, 5.119, 18.416], [8.225, 7.132, 14.428], [1.891, 1.73, 6.18], [5.171, 9.845, 7.466], [0.901, 6.534, 10.632], [8.015, 0.734, 6.996], [0.844, 2.901, 6.685], [10.074, 5.813, 10.129], [9.223, 9.119, 5.83], [2.683, 10.059, 7.612], [0.941, 3.118, 8.298], [0.244, 9.745, 9.355], [8.352, 8.061, 9.09], [2.395, 0.167, 6.125], [1.103, 6.021, 13.776], [2.8, 0.097, 13.918], [8.362, 2.306, 6.817], [1.551, 2.458, 11.013], [4.749, 7.971, 5.408], [0.517, 7.113, 5.947], [4.431, 6.442, 5.793], [9.293, 6.677, 8.958], [0.293, 8.938, 7.945], [10.286, 4.266, 9.964], [5.069, 9.499, 5.867], [2.05, 3.383, 16.366], [5.62, 2.03, 19.195], [9.471, 2.149, 19.348], [3.67, 9.128, 21.893], [4.787, 7.379, 22.182], [6.152, 0.376, 23.654], [8.074, 4.812, 15.761], [3.668, 5.633, 21.893], [4.785, 0.378, 22.179], [0.941, 2.168, 18.673], [9.555, 3.236, 17.447], [7.451, 9.122, 23.282], [3.67, 2.13, 21.891], [10.038, 7.4, 20.018], [8.92, 5.625, 21.894], [6.196, 2.122, 21.696], [8.595, 0.372, 23.704], [8.08, 0.867, 16.754], [9.322, 10.004, 16.026], [2.202, 9.126, 23.286], [9.536, 5.752, 19.035], [3.346, 3.88, 23.706], [3.667, 2.237, 18.244], [9.769, 3.926, 20.116], [8.595, 3.871, 23.703], [4.784, 3.881, 22.179], [8.6, 7.374, 23.71], [7.447, 2.121, 23.28], [2.36, 5.658, 19.732], [7.747, 8.778, 16.753], [4.224, 2.189, 15.508], [2.199, 2.128, 23.281], [3.87, 9.053, 19.337], [0.903, 3.879, 23.655], [8.921, 9.122, 21.893], [0.564, 9.135, 19.405], [6.901, 2.636, 14.845], [10.039, 7.374, 22.185], [10.035, 3.873, 22.18], [0.95, 9.117, 21.702], [7.45, 5.623, 23.282], [10.016, 0.316, 20.066], [7.576, 3.044, 16.637], [3.351, 7.381, 23.712], [2.518, 1.877, 19.897], [3.813, 8.58, 17.408], [0.568, 0.314, 15.304], [0.869, 8.701, 13.836], [6.198, 9.12, 21.698], [6.158, 7.374, 23.656], [4.251, 6.762, 16.356], [5.758, 3.392, 17.482], [6.153, 3.877, 23.654], [2.199, 5.629, 23.285], [2.236, 10.322, 19.132], [0.946, 2.122, 21.698], [5.18, 3.84, 20.074], [7.673, 6.691, 16.524], [6.197, 5.624, 21.697], [9.48, 6.606, 17.27], [0.948, 5.622, 21.7], [5.92, 6.726, 17.539], [7.558, 2.171, 18.885], [3.345, 0.38, 23.704], [8.919, 2.121, 21.89], [5.759, 0.751, 13.134], [0.908, 7.373, 23.661], [0.904, 0.378, 23.655], [4.389, 0.566, 20.155], [5.71, 5.653, 19.326], [3.796, 5.539, 18.324], [10.035, 0.373, 22.18], [3.977, 3.436, 16.857], [0.818, 3.533, 17.549], [4.023, 4.882, 15.766], [5.704, 10.114, 15.4], [4.883, 7.376, 20.062], [3.017, 7.461, 14.869], [6.674, 10.178, 16.872], [3.634, 0.865, 11.715], [0.609, 0.598, 12.627], [4.215, 2.863, 12.926], [3.352, 0.238, 16.357], [7.611, 5.411, 18.78], [9.408, 5.142, 13.807], [10.411, 9.4, 17.596], [6.319, 8.703, 13.167], [2.24, 7.779, 19.607], [2.524, 3.799, 20.271], [5.377, 2.222, 14.124], [5.517, 0.19, 18.033], [2.589, 3.972, 14.135]]}, "structure_after_r2SCAN": {"cell_angstrom": [10.5, 10.5, 29.0], "elements": "Si O O Si O O Si O O O O O O O O O O O Si Si O Si O O O O Si Si O O Si O O Si Si O Si O Si Si O O O O Si Si O O O O O O O Si Si O O O Si Si Si O O Si O O O Si O O O Si O Hf Hf O Hf O O O Hf O O Hf O O O O O O Hf Hf Hf O O O O Hf O Hf Hf O O Hf Hf O O Hf O Hf Hf O Hf O Hf O Hf O O O O O Hf O O Hf O O O Hf O O O O O O O O O O O Hf O Hf Al Al O O O O Al La O O La O La O O O O Al O La", "tags": "11011001011100100110111101100100010001010000011110010010001101101000101011122212211221222112121122221112122112222112111122112212112121122122111211111111111111111111", "positions_angstrom": [[6.499, 10.162, 13.695], [3.283, 6.878, 9.727], [6.627, 9.704, 5.431], [0.155, 2.112, 12.055], [8.986, 6.087, 11.396], [6.718, 4.893, 7.625], [4.509, 2.993, 8.338], [5.899, 2.883, 9.161], [7.6, 8.615, 7.723], [5.666, 7.0, 14.81], [6.575, 6.185, 12.361], [9.235, 9.204, 9.842], [5.556, 5.339, 5.288], [1.045, 4.351, 5.948], [4.159, 9.974, 9.952], [8.348, 3.036, 8.288], [1.243, 9.675, 5.562], [7.19, 4.804, 10.196], [1.718, 7.43, 13.581], [0.204, 8.68, 6.338], [2.541, 7.604, 12.162], [1.088, 10.278, 13.714], [8.076, 10.244, 14.034], [1.462, 9.074, 10.235], [4.457, 6.346, 7.407], [9.526, 2.224, 10.914], [2.082, 7.585, 10.597], [7.862, 9.688, 6.508], [9.864, 2.401, 6.251], [0.149, 3.142, 13.296], [4.021, 10.445, 8.448], [7.293, 3.114, 5.84], [2.915, 6.08, 5.315], [0.234, 2.615, 9.711], [3.371, 5.82, 8.47], [4.822, 3.277, 6.758], [7.117, 3.914, 8.869], [0.324, 0.86, 9.255], [1.555, 5.878, 6.204], [7.39, 6.201, 10.963], [3.652, 4.265, 8.888], [3.831, 10.454, 5.327], [1.917, 5.953, 7.785], [3.85, 1.557, 8.537], [6.113, 4.17, 6.286], [6.609, 7.325, 13.553], [7.155, 7.53, 10.091], [0.838, 5.18, 18.099], [8.096, 7.18, 14.235], [1.891, 1.73, 6.18], [5.171, 9.845, 7.466], [0.862, 6.547, 10.522], [8.015, 0.734, 6.996], [0.844, 2.901, 6.685], [10.02, 5.838, 10.063], [9.223, 9.119, 5.83], [2.683, 10.059, 7.612], [0.941, 3.118, 8.298], [0.22, 9.757, 9.349], [8.331, 8.074, 9.077], [2.395, 0.167, 6.125], [0.912, 6.009, 13.613], [2.687, 0.02, 13.679], [8.362, 2.306, 6.817], [1.425, 2.51, 11.002], [4.749, 7.971, 5.408], [0.517, 7.113, 5.947], [4.431, 6.442, 5.793], [9.244, 6.69, 8.89], [0.293, 8.938, 7.945], [10.207, 4.292, 9.9], [5.069, 9.499, 5.867], [1.96, 3.456, 16.064], [5.506, 2.096, 18.888], [9.364, 2.202, 19.014], [3.53, 9.199, 21.579], [4.647, 7.45, 21.867], [6.012, 0.447, 23.34], [7.862, 4.873, 15.555], [3.528, 5.704, 21.579], [4.645, 0.449, 21.865], [0.831, 2.236, 18.348], [9.452, 3.307, 17.119], [7.311, 9.193, 22.968], [3.53, 2.201, 21.577], [9.919, 7.466, 19.716], [8.78, 5.696, 21.579], [6.056, 2.193, 21.381], [8.455, 0.443, 23.39], [8.018, 0.915, 16.482], [9.227, 10.028, 15.743], [2.062, 9.197, 22.972], [9.421, 5.806, 18.751], [3.206, 3.951, 23.391], [3.542, 2.299, 17.933], [9.661, 3.968, 19.802], [8.455, 3.942, 23.389], [4.645, 3.952, 21.865], [8.46, 7.445, 23.396], [7.307, 2.192, 22.966], [2.216, 5.726, 19.421], [7.64, 8.842, 16.502], [4.133, 2.204, 15.205], [2.06, 2.199, 22.967], [3.763, 9.127, 19.066], [0.764, 3.95, 23.341], [8.782, 9.193, 21.578], [0.463, 9.194, 19.103], [6.83, 2.681, 14.556], [9.899, 7.445, 21.871], [9.895, 3.944, 21.866], [0.811, 9.188, 21.388], [7.31, 5.694, 22.968], [9.904, 0.379, 19.748], [7.456, 3.07, 16.367], [3.211, 7.452, 23.398], [2.393, 1.95, 19.575], [3.756, 8.647, 17.152], [0.519, 0.344, 15.113], [0.669, 8.696, 13.665], [6.058, 9.191, 21.384], [6.018, 7.445, 23.341], [4.113, 6.775, 16.154], [5.63, 3.421, 17.179], [6.014, 3.948, 23.339], [2.059, 5.7, 22.971], [2.127, 10.387, 18.766], [0.806, 2.193, 21.383], [5.037, 3.902, 19.77], [7.542, 6.774, 16.293], [6.058, 5.695, 21.383], [9.359, 6.638, 16.992], [0.808, 5.693, 21.385], [5.804, 6.771, 17.307], [7.445, 2.26, 18.575], [3.206, 0.451, 23.39], [8.779, 2.192, 21.575], [5.697, 0.808, 12.851], [0.768, 7.444, 23.346], [0.764, 0.449, 23.341], [4.254, 0.64, 19.85], [5.596, 5.717, 19.071], [3.663, 5.623, 18.036], [9.896, 0.444, 21.866], [3.866, 3.454, 16.522], [0.713, 3.602, 17.231], [3.961, 4.908, 15.455], [5.64, 10.181, 15.115], [4.76, 7.45, 19.771], [2.754, 7.466, 14.805], [6.588, 10.249, 16.595], [3.528, 0.881, 11.55], [0.45, 0.567, 12.456], [4.138, 2.917, 12.664], [3.234, 0.259, 16.098], [7.498, 5.471, 18.579], [9.233, 5.091, 13.683], [10.3, 9.376, 17.305], [6.252, 8.748, 12.905], [2.132, 7.852, 19.336], [2.397, 3.87, 19.968], [5.306, 2.267, 13.844], [5.434, 0.275, 17.747], [2.499, 4.045, 13.83]]}, "run_times": ["melt and quench of 2 cells with the learned potential PET-MAD, 64 runs (164 atoms): 2,289 to 4,539 s each on 4 vCPUs (AMD EPYC, Intel Xeon).", "r²SCAN relaxation, 128 runs (164 atoms): 127 to 995 s each on 16 vCPUs (AMD EPYC, Intel Xeon).", "HSE06 single point, 4 runs (164 atoms): 463 to 758 s each on 16 vCPUs (AMD EPYC)."]}